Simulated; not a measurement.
{"reaction": "VO(NMe2)3 → V(O)H(NMe2)2 + MeN=CH2", "what": "β-Hydride elimination from NMe2 in tris(dimethylamido)oxovanadium, in the gas", "ligands": {"NMe2": "dimethylamido"}, "about": "Each species is calculated as one uncharged molecule in vacuum, in its lowest form found, whatever its form in a real solid, liquid or vapour. Molecules are chosen to fill series, and some have never been made.", "series": ["β-Hydride elimination from NMe2 in MO(NMe2)3, in the gas", "β-Hydride elimination from X in V(O)X3, in the gas"], "method": {"program": "The DFT code, in Gaussian basis sets, with all electrons and scalar relativity (X2C).", "structures": "Shapes, conformers and spins were searched with the learned potential OrbMol-v2. The lowest few of each spin were then relaxed in PBE0-D3(BJ), which also gave the harmonic vibrations. That used x2c-TZVPPall on C and H, and the energies' basis on other atoms.", "energies": "Single points on those structures, each with a search for lower electronic states, in x2c-TZVPPall (quadruple zeta from K on) with added diffuse functions, and with no counterpoise correction. Open shells are unrestricted, and so is a singlet where that lowers it. Each species has the spin that is lowest in ωB97M-V, which is the main method. ωB97M(2) is a double hybrid.", "CCSD(T)": "On restricted Hartree–Fock orbitals, in x2c-TZVPPall, plus MP2's change on going to x2c-QZVPPall with added diffuse functions. Hf to Hg instead have cc-pwCVTZ-PP and cc-pwCVQZ-PP, with core potentials. The valence is correlated, with any shells just under it, and the rest is frozen. It isn't extrapolated to a complete basis.", "thermal_terms": "An ideal gas at 1 bar, of rigid rotors with PBE0-D3(BJ)'s unscaled harmonic vibrations. The entropy of modes under about 100 cm⁻¹ is damped by Grimme's formula. Only one conformer counts, so entropies and free energies of floppy molecules are rough. All the methods share these terms, and the spin–orbit shift.", "charges_and_bond_orders": "Intrinsic charges and spin populations come from the DFT code's own form of intrinsic atomic orbitals, and bond orders are Wiberg–Mayer indices in similar orbitals.", "spin_orbit_coupling": "Only degenerate radicals' first-order lowering is counted, from their PBE0 orbitals, or for a free atom from the DFT code's built-in PBE atom."}, "check_against_measurements": "This kind of step is unchecked, as the check had no such case. On 16 measured enthalpies of reductive elimination (of H2, CH4, SiH4 or a halogen, mostly from groups 13 and 14), ωB97M-V is off by a mean of 11 kJ/mol (3.7%), and passes the marks that were set beforehand.", "check_of_the_search": "Of 139 random reactions that were searched again, with 2.5 times the effort and other random starts, 0 of 263 species and 2 of 32 saddles came out over 4 kJ/mol lower. The largest fall in a barrier was 41 kJ/mol (13%). The reaction enthalpies moved by a mean of 0.1 kJ/mol (0.04%). That leaves out 1 whose repeat hadn't ended.", "products_less_reactants": {"enthalpy_at_298_K_kJ_per_mol": {"ωB97M-V": 163.6, "PBE0-D3(BJ)": 184.2, "r²SCAN-D4": 186.2, "ωB97M(2)": 174.2, "CCSD(T)": 171.7}, "agreement": "The 5 values agree on its sign. They span 23 kJ/mol, or 14% of ωB97M-V's.", "its_parts_kJ_per_mol": {"ωB97M-V electronic energy": 179.8, "spin–orbit shift": 0.0, "PBE0-D3(BJ) zero-point energy": -16.2, "heating to 298 K": 0.1}, "PBE0-D3(BJ)_entropy_at_298_K_J_per_mol_K": 176, "ωB97M-V_Gibbs_energy_at_1_bar_kJ_per_mol": {"298 K": 111, "500 K": 73, "700 K": 36}, "D3(BJ)_dispersion's_part_of_PBE0's_value_kJ_per_mol": 18.2}, "barrier": {"path": "One step, in the reactant's spin, in which a hydrogen moves from the ligand's β carbon to the centre, through a four-membered ring. No other mechanism was searched, and one may be faster.", "search": "It's the lowest found in 32 tries with the learned potential OrbMol-v2, refined in PBE0-D3(BJ). Only the potential's own saddle, which lies close by, was followed downhill to both sides.", "check_against_measurements": "This reaction counts as unchecked, as the check had too few cases like it. A check on 9 measured activation energies (of β-hydride elimination from alkyls of B, Al and Ga, and of the decay of SiH4, Si2H6 and GeH4) missed its marks, as only 5 gave a saddle in PBE0. With ωB97M-V added for such saddles, 9 of the same cases give one, and ωB97M-V is off by a mean of 10 kJ/mol (6.3%), and most on Si2H6, whose saddle lies under its products. Its changes between like molecules are 83% off, and too few are clear for a verdict.", "from_the_separate_reactants_to_the_saddle_without_tunnelling": {"enthalpy_at_298_K_kJ_per_mol": {"ωB97M-V": 209.3, "PBE0-D3(BJ)": 216.7, "r²SCAN-D4": 207.7, "ωB97M(2)": 209.1, "CCSD(T)": 210.2}, "agreement": "The 5 values agree on its sign. They span 9 kJ/mol, or 4% of ωB97M-V's.", "its_parts_kJ_per_mol": {"ωB97M-V electronic energy": 223.9, "spin–orbit shift": 0.0, "PBE0-D3(BJ) zero-point energy": -13.1, "heating to 298 K": -1.5}, "PBE0-D3(BJ)_entropy_at_298_K_J_per_mol_K": 1, "ωB97M-V_Gibbs_energy_at_1_bar_kJ_per_mol": {"298 K": 209, "500 K": 208, "700 K": 208}, "D3(BJ)_dispersion's_part_of_PBE0's_value_kJ_per_mol": -1.2}, "saddle_in_PBE0-D3(BJ)": {"imaginary_wavenumber_cm⁻¹": 152, "breaking": [{"bond": "C–H", "length_Å": 1.925, "order": 0.16}, {"bond": "V–N", "length_Å": 2.449, "order": 0.21}], "forming": [{"bond": "V–H", "length_Å": 1.664, "order": 0.6}], "moving_hydrogen's_intrinsic_charge_e": -0.23, "centre's_intrinsic_charge_e": 1.22, "atoms_Å": "V 0.000 0.000 0.000; O -1.160 0.438 -0.958; C -0.893 -2.298 -2.054; N 0.061 -2.251 -0.964; C -0.373 -2.548 0.207; H -0.721 -3.224 -2.610; H -0.726 -1.465 -2.733; H -1.936 -2.271 -1.717; H -1.406 -2.850 0.407; H 0.342 -2.721 1.008; H -0.716 -0.924 1.184; C 1.067 1.554 2.168; N -0.015 1.368 1.239; C -1.190 2.116 1.600; H 1.279 2.625 2.296; H 0.833 1.147 3.162; H 1.975 1.073 1.803; H -1.944 2.032 0.819; H -0.937 3.176 1.737; H -1.626 1.758 2.543; C 2.149 0.799 -1.835; N 1.733 0.096 -0.656; C 2.676 -0.884 -0.199; H 3.091 1.337 -1.659; H 2.315 0.115 -2.679; H 1.395 1.528 -2.129; H 2.827 -1.686 -0.934; H 3.647 -0.422 0.021; H 2.332 -1.357 0.728"}}, "rates": {"method": "Transition-state theory for this one path, with no tunnelling or recrossing. It's capped where the step or its reverse would outrun the collisions of hard spheres 5 Å across. It's the forward rate alone, in the high-pressure limit, so a small molecule at a reactor's pressure can be far slower, and a surface far faster. The rates aren't checked against measurements, and an error of 10 kJ/mol changes one 8-fold at 300 °C. The methods share their entropies, whose error can be tenfold too, and isn't in the spread.", "200 °C": {"log10_of_the_rate_per_s": {"ωB97M-V": -10.0, "PBE0-D3(BJ)": -10.8, "r²SCAN-D4": -9.8, "ωB97M(2)": -10.0, "CCSD(T)": -10.1}, "spread_across_methods_in_powers_of_ten": 1.0, "in_ωB97M-V": {"set_by": "the saddle", "ΔH_kJ_per_mol": 209, "log10_of_the_prefactor_of_exp(−ΔH/RT)_per_s": 13.0}}, "300 °C": {"log10_of_the_rate_per_s": {"ωB97M-V": -5.9, "PBE0-D3(BJ)": -6.6, "r²SCAN-D4": -5.8, "ωB97M(2)": -5.9, "CCSD(T)": -6.0}, "spread_across_methods_in_powers_of_ten": 0.8, "in_ωB97M-V": {"set_by": "the saddle", "ΔH_kJ_per_mol": 209, "log10_of_the_prefactor_of_exp(−ΔH/RT)_per_s": 13.1}}, "400 °C": {"log10_of_the_rate_per_s": {"ωB97M-V": -3.0, "PBE0-D3(BJ)": -3.6, "r²SCAN-D4": -2.9, "ωB97M(2)": -3.0, "CCSD(T)": -3.1}, "spread_across_methods_in_powers_of_ten": 0.7, "in_ωB97M-V": {"set_by": "the saddle", "ΔH_kJ_per_mol": 208, "log10_of_the_prefactor_of_exp(−ΔH/RT)_per_s": 13.2}}}, "species": [{"species": "VO(NMe2)3", "name": "tris(dimethylamido)oxovanadium", "formula": "C6H18N3OV", "spin": "singlet", "starts_relaxed": {"by the learned potential": 32, "by DFT, until clearly higher": 1}, "in_PBE0-D3(BJ)": {"bonds_to_the_centre": [{"ligand": "O", "count": 1, "distances_Å": {"V–O": 1.569}, "bond_order": 1.99, "relaxed_force_constant_N_per_m": 808, "ligand's_intrinsic_charge_e": -0.55}, {"ligand": "NMe2", "count": 3, "distances_Å": {"V–N": 1.846}, "bond_order": 0.95, "relaxed_force_constant_N_per_m": 342, "ligand's_intrinsic_charge_e": -0.26}], "angles_degrees": {"N–V–N": [110], "N–V–O": [109]}, "centre's_charge_e": {"intrinsic": 1.33, "Bader": 2.1}, "dipole_moment_D": 2.89, "highest_filled_level_eV": -5.68, "orbital_gap_eV": 4.68, "zero_point_energy_kJ_per_mol": 655.0, "entropy_at_298_K_J_per_mol_K": 522, "strongest_harmonic_infrared_bands_[cm⁻¹,km/mol]": [[622, 197], [1003, 462], [1296, 133], [2979, 656], [3018, 227]], "atoms_Å": "V 0.000 0.000 0.000; O -0.824 0.705 -1.134; C -1.273 -2.480 -0.865; N -0.540 -1.760 0.144; C -0.356 -2.523 1.349; H -0.731 -3.384 -1.176; H -1.429 -1.856 -1.743; H -2.255 -2.800 -0.489; H -1.322 -2.825 1.779; H 0.221 -3.439 1.159; H 0.173 -1.945 2.108; C 0.638 0.804 2.696; N -0.293 0.871 1.602; C -1.398 1.758 1.865; H 1.046 1.796 2.933; H 0.160 0.419 3.608; H 1.482 0.152 2.460; H -2.056 1.814 1.000; H -1.045 2.772 2.099; H -1.986 1.409 2.725; C 2.387 0.972 -1.368; N 1.798 0.064 -0.417; C 2.747 -0.873 0.119; H 3.164 1.588 -0.895; H 2.861 0.426 -2.196; H 1.630 1.635 -1.783; H 3.212 -1.469 -0.679; H 3.555 -0.360 0.660; H 2.270 -1.570 0.810"}}, {"species": "V(O)H(NMe2)2", "name": "bis(dimethylamido)hydridooxovanadium", "formula": "C4H13N2OV", "spin": "singlet", "starts_relaxed": {"by the learned potential": 32, "by DFT, until clearly higher": 1}, "in_PBE0-D3(BJ)": {"bonds_to_the_centre": [{"ligand": "O", "count": 1, "distances_Å": {"V–O": 1.561}, "bond_order": 2.03, "relaxed_force_constant_N_per_m": 858, "ligand's_intrinsic_charge_e": -0.52}, {"ligand": "H", "count": 1, "distances_Å": {"V–H": 1.634}, "bond_order": 0.77, "relaxed_force_constant_N_per_m": 190, "ligand's_intrinsic_charge_e": -0.28}, {"ligand": "NMe2", "count": 2, "distances_Å": {"V–N": 1.826}, "bond_order": 1.04, "relaxed_force_constant_N_per_m": 366, "ligand's_intrinsic_charge_e": -0.2}], "angles_degrees": {"H–V–N": [103], "H–V–O": [105], "N–V–N": [122], "N–V–O": [111]}, "centre's_charge_e": {"intrinsic": 1.21, "Bader": 1.98}, "dipole_moment_D": 3.94, "highest_filled_level_eV": -6.98, "orbital_gap_eV": 5.57, "zero_point_energy_kJ_per_mol": 459.6, "entropy_at_298_K_J_per_mol_K": 438, "strongest_harmonic_infrared_bands_[cm⁻¹,km/mol]": [[1006, 210], [1120, 182], [1840, 201], [3001, 313], [3049, 112]], "atoms_Å": "V 0.000 0.000 0.000; O -0.190 0.778 -1.339; H -0.112 1.130 1.175; C -1.506 -1.935 1.497; N -1.433 -1.081 0.336; C -2.608 -1.193 -0.499; H -1.534 -2.994 1.213; H -2.411 -1.717 2.076; H -0.654 -1.779 2.160; H -2.521 -0.543 -1.366; H -2.740 -2.226 -0.843; H -3.507 -0.913 0.063; C 2.171 -1.452 1.234; N 1.720 -0.595 0.164; C 2.785 -0.285 -0.764; H 2.530 -2.413 0.845; H 2.996 -0.983 1.782; H 1.373 -1.653 1.949; H 2.418 0.350 -1.567; H 3.603 0.234 -0.251; H 3.198 -1.204 -1.200"}}, {"species": "MeN=CH2", "name": "N-methylmethanimine", "formula": "C2H5N", "smiles": "C=NC", "spin": "singlet"}], "run_times": ["search over shapes, conformers and spins, with the learned potential OrbMol-v2, 3 runs (8 to 29 atoms): 23 to 266 s each on 4 vCPUs (AMD EPYC).", "PBE0-D3(BJ) relaxations and vibrations, in the DFT code (29 atoms): 294 s on 16 vCPUs (AMD EPYC).", "single points in four functionals, with PBE0's charges and bond orders, in the DFT code, 2 runs (29 atoms): 182 to 777 s each on 16 vCPUs (AMD EPYC, Intel Xeon).", "PBE0-D3(BJ) relaxations and vibrations, in the DFT code (21 atoms): 237 s on 8 vCPUs (AMD EPYC).", "single points in four functionals, with PBE0's charges and bond orders, in the DFT code (21 atoms): 163 s on 8 vCPUs (AMD EPYC).", "PBE0-D3(BJ) relaxations and vibrations, in the DFT code (8 atoms): 34 s on 4 vCPUs (AMD EPYC).", "single points in four functionals, with PBE0's charges and bond orders, in the DFT code (8 atoms): 23 s on 4 vCPUs (AMD EPYC).", "CCSD(T) in a triple-zeta basis, and MP2 in a quadruple-zeta one, in the DFT code, 2 runs (29 atoms): 58 to 59 s each on one H200.", "CCSD(T) in a triple-zeta basis, and MP2 in a quadruple-zeta one, in the DFT code (21 atoms): 380 s on 32 vCPUs (AMD EPYC).", "CCSD(T) in a triple-zeta basis, and MP2 in a quadruple-zeta one, in the DFT code (8 atoms): 6 s on 8 vCPUs (AMD EPYC).", "search for the saddle point, with the learned potential OrbMol-v2 (29 atoms): 1,353 s on 4 vCPUs (AMD EPYC).", "PBE0-D3(BJ) saddle search and vibrations, in the DFT code (29 atoms): 240 s on 16 vCPUs (AMD EPYC)."]}